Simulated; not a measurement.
{"material": "amorphous Nb₀.₈Ge₀.₂O₂.₄ on 4H-SiC", "family": "amorphous insulators on GaN and silicon carbide", "design": {"channel": "4H-SiC", "host": "Nb", "guest": "Ge", "share": 0.2, "nitrogen": 0}, "what": "one periodic stack of amorphous Nb₀.₈Ge₀.₂O₂.₄ and 4H-SiC(0001), with two interfaces", "formula": "Nb24C120Ge6H24O84Si120", "method": "Quenched from the melt with the learned potential PET-MAD, and partly relaxed in r²SCAN with the channel's inner planes held. The barriers use this stack's line-up, HSE06 edges for the channel, and dielectric-dependent PBE0 edges for the vibrating glass. The channel is two mirrored halves, whose backs are capped with hydrogen and face each other across a gap.", "check_against_measurements": {"summary": "Barriers for holes were compared with 18 photoemission values from three groups, mostly of simple oxides on GaN. A change of insulator within one group's values was 0.63 eV off, against 1.03 eV for predicting no change, but among the metal oxides alone it was hardly better than predicting no change. Barriers for electrons failed the same check (1.6 eV off, no better than no change), and oxynitrides, the interface's own dipole and the other properties are unchecked.", "properties": {"barrier for holes": {"bar": "missed, with an error in a change of 0.63 eV, where 0.5 was allowed and predicting no change gives 1.03", "least_change_taken_as_resolved": "0.65 eV"}}, "failed": {"barrier for electrons": "an error in a change of 1.63 eV, against a bar of 0.50 and 1.60 for predicting no change"}}, "known_limit": "Against 12 measured cases on GaN and SiC, ten of this method's conduction edges were within about 0.8 eV, as often high as low. MgO's was about 3 eV too low, and that of an oxide of Al and Ti 1.5 eV too high. So a change in the barrier for electrons between insulators was no better than predicting none.", "caveats": ["By our own rule, a cell is partly crystallised if its cations' strongest Bragg peak is over half a perfect crystal's. Glassy ones have 0.15 to 0.4 of it, and some lie between.", "The hybrid's gaps of these glasses can miss those of real films by about 2 eV either way. Silica's is 9.9 eV against a measured 8.9 (Afanas'ev and Stesmans, 2000), and MgO's barriers on GaN are 2.3 eV for holes and 0.1 for electrons, against a measured 1.2 and 2.8 (Supardan and colleagues, 2019)."], "quench_ps": 14.4, "partly_crystallised": false, "strongest_bragg_peak_of_the_cations": 0.221, "barriers_ev": {"electrons": 0.123, "holes": 2.366}, "r2scan_gap_at_one_k_point_ev": 2.182, "largest_force_left_ev_angstrom": 0.508, "structure_from_learned_potential": {"lattice_angstrom": [[9.228, 5.328, 0.0], [-9.228, 5.328, 0.0], [0.0, 0.0, 50.364]], "sites_fractional": [["Si", 0.0008, 0.5073, 0.5447], ["Si", 0.1678, 0.8359, 0.5433], ["Si", 0.9966, 0.9964, 0.5438], ["Si", 0.1691, 0.3324, 0.5436], ["Si", 0.3384, 0.6645, 0.5444], ["Si", 0.334, 0.1678, 0.5432], ["Si", 0.4992, 0.5014, 0.544], ["Si", 0.6693, 0.838, 0.5423], ["Si", 0.5024, 0.0061, 0.5461], ["Si", 0.6655, 0.3349, 0.5446], ["Si", 0.8331, 0.6683, 0.5426], ["Si", 0.8388, 0.171, 0.5452], ["C", 0.1708, 0.6688, 0.5322], ["C", 0.336, 0.0018, 0.5321], ["C", 0.1652, 0.164, 0.5315], ["C", 0.3335, 0.4984, 0.5307], ["C", 0.5006, 0.838, 0.5325], ["C", 0.5008, 0.3352, 0.5315], ["C", 0.6663, 0.668, 0.5312], ["C", 0.8356, 0.0052, 0.531], ["C", 0.6696, 0.1692, 0.5328], ["C", 0.8318, 0.5, 0.5316], ["C", 0.0005, 0.8332, 0.5305], ["C", 0.0031, 0.3387, 0.5329], ["Si", 0.1674, 0.6667, 0.4945], ["Si", 0.334, 0.0001, 0.4943], ["Si", 0.1663, 0.1659, 0.4941], ["Si", 0.3331, 0.4995, 0.4939], ["Si", 0.4997, 0.8347, 0.4945], ["Si", 0.5002, 0.3339, 0.4941], ["Si", 0.6664, 0.6665, 0.4939], ["Si", 0.8339, 0.0014, 0.4939], ["Si", 0.6671, 0.1667, 0.4947], ["Si", 0.8328, 0.4996, 0.4941], ["Si", 0.0001, 0.8335, 0.4937], ["Si", 0.0005, 0.3345, 0.4947], ["C", 0.1667, 0.5, 0.4817], ["C", 0.3333, 0.8333, 0.4817], ["C", 0.1667, 1.0, 0.4817], ["C", 0.3333, 0.3333, 0.4817], ["C", 0.5, 0.6667, 0.4817], ["C", 0.5, 0.1667, 0.4817], ["C", 0.6667, 0.5, 0.4817], ["C", 0.8333, 0.8333, 0.4817], ["C", 0.6667, 1.0, 0.4817], ["C", 0.8333, 0.3333, 0.4817], ["C", 0.0, 0.6667, 0.4817], ["C", 0.0, 0.1667, 0.4817], ["Si", 0.1667, 0.5, 0.4441], ["Si", 0.3333, 0.8333, 0.4441], ["Si", 0.1667, 1.0, 0.4441], ["Si", 0.3333, 0.3333, 0.4441], ["Si", 0.5, 0.6667, 0.4441], ["Si", 0.5, 0.1667, 0.4441], ["Si", 0.6667, 0.5, 0.4441], ["Si", 0.8333, 0.8333, 0.4441], ["Si", 0.6667, 1.0, 0.4441], ["Si", 0.8333, 0.3333, 0.4441], ["Si", 0.0, 0.6667, 0.4441], ["Si", 0.0, 0.1667, 0.4441], ["C", 0.1667, 0.6667, 0.4316], ["C", 0.3333, 0.0, 0.4316], ["C", 0.1667, 0.1667, 0.4316], ["C", 0.3333, 0.5, 0.4316], ["C", 0.5, 0.8333, 0.4316], ["C", 0.5, 0.3333, 0.4316], ["C", 0.6667, 0.6667, 0.4316], ["C", 0.8333, 0.0, 0.4316], ["C", 0.6667, 0.1667, 0.4316], ["C", 0.8333, 0.5, 0.4316], ["C", 0.0, 0.8333, 0.4316], ["C", 0.0, 0.3333, 0.4316], ["Si", 0.1667, 0.6667, 0.3941], ["Si", 0.3333, 0.0, 0.3941], ["Si", 0.1667, 0.1667, 0.3941], ["Si", 0.3333, 0.5, 0.3941], ["Si", 0.5, 0.8333, 0.3941], ["Si", 0.5, 0.3333, 0.3941], ["Si", 0.6667, 0.6667, 0.3941], ["Si", 0.8333, 0.0, 0.3941], ["Si", 0.6667, 0.1667, 0.3941], ["Si", 0.8333, 0.5, 0.3941], ["Si", 0.0, 0.8333, 0.3941], ["Si", 0.0, 0.3333, 0.3941], ["C", 1.0, 0.5, 0.3818], ["C", 0.1667, 0.8333, 0.3818], ["C", 0.0, 0.0, 0.3818], ["C", 0.1667, 0.3333, 0.3818], ["C", 0.3333, 0.6667, 0.3818], ["C", 0.3333, 0.1667, 0.3818], ["C", 0.5, 0.5, 0.3818], ["C", 0.6667, 0.8333, 0.3818], ["C", 0.5, 1.0, 0.3818], ["C", 0.6667, 0.3333, 0.3818], ["C", 0.8333, 0.6667, 0.3818], ["C", 0.8333, 0.1667, 0.3818], ["Si", 1.0, 0.5, 0.3442], ["Si", 0.1667, 0.8333, 0.3442], ["Si", 0.0, 0.0, 0.3442], ["Si", 0.1667, 0.3333, 0.3442], ["Si", 0.3333, 0.6667, 0.3442], ["Si", 0.3333, 0.1667, 0.3442], ["Si", 0.5, 0.5, 0.3442], ["Si", 0.6667, 0.8333, 0.3442], ["Si", 0.5, 1.0, 0.3442], ["Si", 0.6667, 0.3333, 0.3442], ["Si", 0.8333, 0.6667, 0.3442], ["Si", 0.8333, 0.1667, 0.3442], ["C", 0.1667, 0.6667, 0.3316], ["C", 0.3333, 0.0, 0.3316], ["C", 0.1667, 0.1667, 0.3316], ["C", 0.3333, 0.5, 0.3316], ["C", 0.5, 0.8333, 0.3316], ["C", 0.5, 0.3333, 0.3316], ["C", 0.6667, 0.6667, 0.3316], ["C", 0.8333, 0.0, 0.3316], ["C", 0.6667, 0.1667, 0.3316], ["C", 0.8333, 0.5, 0.3316], ["C", 0.0, 0.8333, 0.3316], ["C", 0.0, 0.3333, 0.3316], ["H", 0.1667, 0.6667, 0.3104], ["H", 0.3333, 0.0, 0.3104], ["H", 0.1667, 0.1667, 0.3104], ["H", 0.3333, 0.5, 0.3104], ["H", 0.5, 0.8333, 0.3104], ["H", 0.5, 0.3333, 0.3104], ["H", 0.6667, 0.6667, 0.3104], ["H", 0.8333, 0.0, 0.3104], ["H", 0.6667, 0.1667, 0.3104], ["H", 0.8333, 0.5, 0.3104], ["H", 0.0, 0.8333, 0.3104], ["H", 0.0, 0.3333, 0.3104], ["Si", 0.0035, 0.5002, 0.9994], ["Si", 0.1666, 0.8352, 0.9998], ["Si", 0.9947, 0.0018, 0.9986], ["Si", 0.1679, 0.3336, 0.0003], ["Si", 0.3325, 0.6659, 0.9997], ["Si", 0.3354, 0.1683, 0.0031], ["Si", 0.4964, 0.4963, 0.9999], ["Si", 0.6653, 0.8349, 0.0003], ["Si", 0.4975, 0.0042, 0.0001], ["Si", 0.6677, 0.3372, 0.9998], ["Si", 0.8317, 0.6661, 0.9995], ["Si", 0.8335, 0.1674, 0.9995], ["C", 0.1669, 0.6689, 0.0122], ["C", 0.3311, 0.9992, 0.0138], ["C", 0.1645, 0.1657, 0.0124], ["C", 0.3331, 0.5001, 0.0129], ["C", 0.4986, 0.8354, 0.0117], ["C", 0.5018, 0.3353, 0.0138], ["C", 0.6639, 0.6662, 0.0118], ["C", 0.8309, 0.0005, 0.013], ["C", 0.6671, 0.1691, 0.0118], ["C", 0.8366, 0.5018, 0.0121], ["C", 0.9987, 0.8351, 0.0111], ["C", 0.0003, 0.3328, 0.0123], ["Si", 0.1665, 0.6671, 0.0497], ["Si", 0.3328, 0.9993, 0.0506], ["Si", 0.1655, 0.1663, 0.05], ["Si", 0.3334, 0.5, 0.05], ["Si", 0.4998, 0.8337, 0.0496], ["Si", 0.5008, 0.3341, 0.0505], ["Si", 0.6661, 0.6665, 0.0497], ["Si", 0.833, 0.0001, 0.05], ["Si", 0.6669, 0.1672, 0.0496], ["Si", 0.8342, 0.5004, 0.0496], ["Si", 0.9997, 0.8337, 0.0494], ["Si", 0.9999, 0.3332, 0.0498], ["C", 0.1667, 0.5, 0.0624], ["C", 0.3333, 0.8333, 0.0624], ["C", 0.1667, 1.0, 0.0624], ["C", 0.3333, 0.3333, 0.0624], ["C", 0.5, 0.6667, 0.0624], ["C", 0.5, 0.1667, 0.0624], ["C", 0.6667, 0.5, 0.0624], ["C", 0.8333, 0.8333, 0.0624], ["C", 0.6667, 1.0, 0.0624], ["C", 0.8333, 0.3333, 0.0624], ["C", 0.0, 0.6667, 0.0624], ["C", 0.0, 0.1667, 0.0624], ["Si", 0.1667, 0.5, 0.1], ["Si", 0.3333, 0.8333, 0.1], ["Si", 0.1667, 1.0, 0.1], ["Si", 0.3333, 0.3333, 0.1], ["Si", 0.5, 0.6667, 0.1], ["Si", 0.5, 0.1667, 0.1], ["Si", 0.6667, 0.5, 0.1], ["Si", 0.8333, 0.8333, 0.1], ["Si", 0.6667, 1.0, 0.1], ["Si", 0.8333, 0.3333, 0.1], ["Si", 0.0, 0.6667, 0.1], ["Si", 0.0, 0.1667, 0.1], ["C", 0.1667, 0.6667, 0.1125], ["C", 0.3333, 0.0, 0.1125], ["C", 0.1667, 0.1667, 0.1125], ["C", 0.3333, 0.5, 0.1125], ["C", 0.5, 0.8333, 0.1125], ["C", 0.5, 0.3333, 0.1125], ["C", 0.6667, 0.6667, 0.1125], ["C", 0.8333, 0.0, 0.1125], ["C", 0.6667, 0.1667, 0.1125], ["C", 0.8333, 0.5, 0.1125], ["C", 0.0, 0.8333, 0.1125], ["C", 0.0, 0.3333, 0.1125], ["Si", 0.1667, 0.6667, 0.15], ["Si", 0.3333, 0.0, 0.15], ["Si", 0.1667, 0.1667, 0.15], ["Si", 0.3333, 0.5, 0.15], ["Si", 0.5, 0.8333, 0.15], ["Si", 0.5, 0.3333, 0.15], ["Si", 0.6667, 0.6667, 0.15], ["Si", 0.8333, 0.0, 0.15], ["Si", 0.6667, 0.1667, 0.15], ["Si", 0.8333, 0.5, 0.15], ["Si", 0.0, 0.8333, 0.15], ["Si", 0.0, 0.3333, 0.15], ["C", 1.0, 0.5, 0.1624], ["C", 0.1667, 0.8333, 0.1624], ["C", 0.0, 0.0, 0.1624], ["C", 0.1667, 0.3333, 0.1624], ["C", 0.3333, 0.6667, 0.1624], ["C", 0.3333, 0.1667, 0.1624], ["C", 0.5, 0.5, 0.1624], ["C", 0.6667, 0.8333, 0.1624], ["C", 0.5, 1.0, 0.1624], ["C", 0.6667, 0.3333, 0.1624], ["C", 0.8333, 0.6667, 0.1624], ["C", 0.8333, 0.1667, 0.1624], ["Si", 1.0, 0.5, 0.2], ["Si", 0.1667, 0.8333, 0.2], ["Si", 0.0, 0.0, 0.2], ["Si", 0.1667, 0.3333, 0.2], ["Si", 0.3333, 0.6667, 0.2], ["Si", 0.3333, 0.1667, 0.2], ["Si", 0.5, 0.5, 0.2], ["Si", 0.6667, 0.8333, 0.2], ["Si", 0.5, 1.0, 0.2], ["Si", 0.6667, 0.3333, 0.2], ["Si", 0.8333, 0.6667, 0.2], ["Si", 0.8333, 0.1667, 0.2], ["C", 0.1667, 0.6667, 0.2125], ["C", 0.3333, 0.0, 0.2125], ["C", 0.1667, 0.1667, 0.2125], ["C", 0.3333, 0.5, 0.2125], ["C", 0.5, 0.8333, 0.2125], ["C", 0.5, 0.3333, 0.2125], ["C", 0.6667, 0.6667, 0.2125], ["C", 0.8333, 0.0, 0.2125], ["C", 0.6667, 0.1667, 0.2125], ["C", 0.8333, 0.5, 0.2125], ["C", 0.0, 0.8333, 0.2125], ["C", 0.0, 0.3333, 0.2125], ["H", 0.1667, 0.6667, 0.2337], ["H", 0.3333, 0.0, 0.2337], ["H", 0.1667, 0.1667, 0.2337], ["H", 0.3333, 0.5, 0.2337], ["H", 0.5, 0.8333, 0.2337], ["H", 0.5, 0.3333, 0.2337], ["H", 0.6667, 0.6667, 0.2337], ["H", 0.8333, 0.0, 0.2337], ["H", 0.6667, 0.1667, 0.2337], ["H", 0.8333, 0.5, 0.2337], ["H", 0.0, 0.8333, 0.2337], ["H", 0.0, 0.3333, 0.2337], ["O", 0.3225, 0.6486, 0.9678], ["O", 0.5886, 0.792, 0.7686], ["Nb", 0.8003, 0.4695, 0.8781], ["Ge", 0.1908, 0.574, 0.6277], ["O", 0.0218, 0.6816, 0.6737], ["O", 0.7093, 0.2056, 0.6209], ["Nb", 0.0408, 0.4909, 0.6878], ["O", 0.9976, 0.0906, 0.7034], ["Nb", 0.3238, 0.0069, 0.9459], ["Nb", 0.8123, 0.8463, 0.6009], ["Nb", 0.7409, 0.5818, 0.8223], ["O", 0.7904, 0.4883, 0.9171], ["Nb", 0.5794, 0.069, 0.8915], ["O", 0.6568, 0.3322, 0.5775], ["O", 0.2475, 0.8965, 0.8249], ["O", 0.8346, 0.1588, 0.9669], ["O", 0.8159, 0.6536, 0.9674], ["O", 0.0055, 0.6639, 0.8907], ["O", 0.2766, 0.9593, 0.6537], ["O", 0.7852, 0.7273, 0.7443], ["O", 0.8398, 0.9165, 0.8605], ["Nb", 0.1752, 0.5047, 0.9431], ["O", 0.0754, 0.5942, 0.7189], ["O", 0.8305, 0.0066, 0.6184], ["Ge", 0.3847, 0.1487, 0.6571], ["Ge", 0.1015, 0.5481, 0.7516], ["Nb", 0.8868, 0.2109, 0.6159], ["O", 0.6708, 0.2628, 0.8899], ["O", 0.4063, 0.9297, 0.7708], ["O", 0.7801, 0.182, 0.7215], ["O", 0.6548, 0.5015, 0.6817], ["O", 0.341, 0.1719, 0.5758], ["O", 0.3449, 0.1714, 0.9707], ["Nb", 0.9427, 0.1975, 0.7307], ["Nb", 0.7366, 0.7691, 0.8928], ["Nb", 0.0778, 0.8181, 0.6498], ["O", 0.1566, 0.8352, 0.5758], ["O", 0.3542, 0.6505, 0.5761], ["O", 0.5804, 0.7635, 0.8763], ["Nb", 0.8039, 0.9948, 0.9448], ["O", 0.4473, 0.2066, 0.623], ["Ge", 0.4566, 0.6102, 0.6014], ["O", 0.1422, 0.1455, 0.6238], ["O", 0.4905, 0.4972, 0.5764], ["O", 0.0276, 0.3607, 0.7547], ["O", 0.5188, 0.1931, 0.6806], ["O", 0.7818, 0.9481, 0.8076], ["O", 0.8424, 0.6765, 0.5755], ["O", 0.2815, 0.4248, 0.9225], ["O", 0.6708, 0.8475, 0.9671], ["O", 0.9985, 0.9335, 0.6617], ["O", 0.6782, 0.8397, 0.5743], ["Nb", 0.3318, 0.307, 0.9408], ["O", 0.0532, 0.4022, 0.6161], ["O", 0.6352, 0.6738, 0.8286], ["O", 0.1824, 0.3404, 0.9676], ["O", 0.9712, 0.9742, 0.5757], ["O", 0.4864, 0.8448, 0.8183], ["O", 0.5026, 0.3526, 0.9248], ["O", 0.6385, 0.0211, 0.8569], ["Nb", 0.7858, 0.8655, 0.774], ["O", 0.6696, 0.3568, 0.9679], ["O", 0.4153, 0.9851, 0.9172], ["O", 0.1756, 0.3139, 0.576], ["O", 0.3748, 0.6831, 0.6238], ["O", 0.479, 0.0164, 0.9681], ["Nb", 0.2784, 0.268, 0.6016], ["O", 0.9717, 0.0067, 0.9667], ["O", 0.8558, 0.1839, 0.578], ["O", 0.2436, 0.1123, 0.9274], ["O", 0.0337, 0.4201, 0.9155], ["Nb", 0.1431, 0.6995, 0.8282], ["O", 0.8692, 0.9284, 0.9162], ["O", 0.5393, 0.1624, 0.8153], ["O", 0.7161, 0.4344, 0.7331], ["O", 0.2483, 0.6679, 0.9189], ["O", 0.6838, 0.424, 0.8458], ["Nb", 0.4597, 0.0067, 0.8334], ["O", 0.9823, 0.5986, 0.7664], ["O", 0.6362, 0.6977, 0.6151], ["O", 0.7757, 0.644, 0.8731], ["O", 0.6749, 0.4767, 0.79], ["O", 0.843, 0.3891, 0.6787], ["O", 0.071, 0.3501, 0.7022], ["O", 0.9494, 0.7794, 0.6175], ["O", 0.4887, 0.4742, 0.9675], ["Nb", 0.6827, 0.8731, 0.8408], ["O", 0.5075, 0.0277, 0.5793], ["O", 0.9404, 0.4316, 0.8669], ["O", 0.9569, 0.2028, 0.6528], ["O", 0.2221, 0.6528, 0.8575], ["O", 0.2077, 0.6409, 0.8002], ["Ge", 0.0076, 0.6904, 0.5919], ["O", 0.9015, 0.0381, 0.7554], ["O", 0.6886, 0.028, 0.9183], ["Nb", 0.6815, 0.506, 0.9429], ["Nb", 0.7986, 0.5802, 0.7604], ["O", 0.9443, 0.6391, 0.8287], ["O", 0.9936, 0.5311, 0.5768], ["Nb", 0.1144, 0.5809, 0.8904], ["O", 0.1803, 0.8519, 0.9665], ["O", 0.4194, 0.0376, 0.8688], ["O", 0.1076, 0.6836, 0.6218], ["O", 0.8499, 0.745, 0.7916], ["O", 0.3619, 0.4405, 0.6204], ["O", 0.1852, 0.5568, 0.6622], ["O", 0.0274, 0.4965, 0.9674], ["Ge", 0.5655, 0.1847, 0.5992], ["Nb", 0.0638, 0.1293, 0.6693], ["O", 0.2876, 0.6359, 0.7537], ["Nb", 0.4073, 0.7774, 0.7806], ["Nb", 0.6752, 0.3691, 0.6961], ["O", 0.272, 0.21, 0.6703], ["O", 0.6551, 0.6483, 0.9226]]}, "structure_after_r2scan": {"lattice_angstrom": [[9.228, 5.328, 0.0], [-9.228, 5.328, 0.0], [0.0, 0.0, 50.364]], "sites_fractional": [["Si", 0.9993, 0.5043, 0.5447], ["Si", 0.1661, 0.8329, 0.5438], ["Si", 0.9951, 0.9938, 0.5439], ["Si", 0.1677, 0.3303, 0.5437], ["Si", 0.3375, 0.6627, 0.5448], ["Si", 0.3326, 0.1656, 0.5433], ["Si", 0.498, 0.4993, 0.5439], ["Si", 0.6683, 0.8354, 0.5421], ["Si", 0.5008, 0.0032, 0.5458], ["Si", 0.6639, 0.3323, 0.5447], ["Si", 0.8317, 0.6659, 0.5424], ["Si", 0.8369, 0.1681, 0.545], ["C", 0.1698, 0.6667, 0.5324], ["C", 0.3339, 0.9993, 0.5322], ["C", 0.1638, 0.1621, 0.5316], ["C", 0.3321, 0.4968, 0.5309], ["C", 0.4997, 0.8357, 0.5325], ["C", 0.4997, 0.3331, 0.5316], ["C", 0.6652, 0.6658, 0.5311], ["C", 0.8344, 0.0029, 0.531], ["C", 0.6683, 0.1672, 0.5328], ["C", 0.8304, 0.4977, 0.5317], ["C", 0.9997, 0.8313, 0.5307], ["C", 0.0016, 0.3363, 0.533], ["Si", 0.1674, 0.6664, 0.4946], ["Si", 0.3335, 0.9995, 0.4944], ["Si", 0.166, 0.1655, 0.4941], ["Si", 0.3329, 0.4992, 0.494], ["Si", 0.4995, 0.8342, 0.4945], ["Si", 0.5001, 0.3336, 0.4942], ["Si", 0.6662, 0.666, 0.4938], ["Si", 0.8338, 0.001, 0.4939], ["Si", 0.667, 0.1664, 0.4947], ["Si", 0.8324, 0.4991, 0.4942], ["Si", 0.0001, 0.8332, 0.4938], ["Si", 0.0003, 0.3342, 0.4946], ["C", 0.1667, 0.5, 0.4817], ["C", 0.3333, 0.8333, 0.4817], ["C", 0.1667, 1.0, 0.4817], ["C", 0.3333, 0.3333, 0.4817], ["C", 0.5, 0.6667, 0.4817], ["C", 0.5, 0.1667, 0.4817], ["C", 0.6667, 0.5, 0.4817], ["C", 0.8333, 0.8333, 0.4817], ["C", 0.6667, 1.0, 0.4817], ["C", 0.8333, 0.3333, 0.4817], ["C", 0.0, 0.6667, 0.4817], ["C", 0.0, 0.1667, 0.4817], ["Si", 0.1667, 0.5, 0.4441], ["Si", 0.3333, 0.8333, 0.4441], ["Si", 0.1667, 1.0, 0.4441], ["Si", 0.3333, 0.3333, 0.4441], ["Si", 0.5, 0.6667, 0.4441], ["Si", 0.5, 0.1667, 0.4441], ["Si", 0.6667, 0.5, 0.4441], ["Si", 0.8333, 0.8333, 0.4441], ["Si", 0.6667, 1.0, 0.4441], ["Si", 0.8333, 0.3333, 0.4441], ["Si", 0.0, 0.6667, 0.4441], ["Si", 0.0, 0.1667, 0.4441], ["C", 0.1667, 0.6667, 0.4316], ["C", 0.3333, 0.0, 0.4316], ["C", 0.1667, 0.1667, 0.4316], ["C", 0.3333, 0.5, 0.4316], ["C", 0.5, 0.8333, 0.4316], ["C", 0.5, 0.3333, 0.4316], ["C", 0.6667, 0.6667, 0.4316], ["C", 0.8333, 0.0, 0.4316], ["C", 0.6667, 0.1667, 0.4316], ["C", 0.8333, 0.5, 0.4316], ["C", 0.0, 0.8333, 0.4316], ["C", 0.0, 0.3333, 0.4316], ["Si", 0.1667, 0.6667, 0.3941], ["Si", 0.3333, 0.0, 0.3941], ["Si", 0.1667, 0.1667, 0.3941], ["Si", 0.3333, 0.5, 0.3941], ["Si", 0.5, 0.8333, 0.3941], ["Si", 0.5, 0.3333, 0.3941], ["Si", 0.6667, 0.6667, 0.3941], ["Si", 0.8333, 0.0, 0.3941], ["Si", 0.6667, 0.1667, 0.3941], ["Si", 0.8333, 0.5, 0.3941], ["Si", 0.0, 0.8333, 0.3941], ["Si", 0.0, 0.3333, 0.3941], ["C", 1.0, 0.5, 0.3818], ["C", 0.1667, 0.8333, 0.3818], ["C", 0.0, 0.0, 0.3818], ["C", 0.1667, 0.3333, 0.3818], ["C", 0.3333, 0.6667, 0.3818], ["C", 0.3333, 0.1667, 0.3818], ["C", 0.5, 0.5, 0.3818], ["C", 0.6667, 0.8333, 0.3818], ["C", 0.5, 1.0, 0.3818], ["C", 0.6667, 0.3333, 0.3818], ["C", 0.8333, 0.6667, 0.3818], ["C", 0.8333, 0.1667, 0.3818], ["Si", 1.0, 0.5, 0.3442], ["Si", 0.1667, 0.8333, 0.3442], ["Si", 0.0, 0.0, 0.3442], ["Si", 0.1667, 0.3333, 0.3442], ["Si", 0.3333, 0.6667, 0.3442], ["Si", 0.3333, 0.1667, 0.3442], ["Si", 0.5, 0.5, 0.3442], ["Si", 0.6667, 0.8333, 0.3442], ["Si", 0.5, 1.0, 0.3442], ["Si", 0.6667, 0.3333, 0.3442], ["Si", 0.8333, 0.6667, 0.3442], ["Si", 0.8333, 0.1667, 0.3442], ["C", 0.1667, 0.6667, 0.3316], ["C", 0.3333, 0.0, 0.3316], ["C", 0.1667, 0.1667, 0.3316], ["C", 0.3333, 0.5, 0.3316], ["C", 0.5, 0.8333, 0.3316], ["C", 0.5, 0.3333, 0.3316], ["C", 0.6667, 0.6667, 0.3316], ["C", 0.8333, 0.0, 0.3316], ["C", 0.6667, 0.1667, 0.3316], ["C", 0.8333, 0.5, 0.3316], ["C", 0.0, 0.8333, 0.3316], ["C", 0.0, 0.3333, 0.3316], ["H", 0.1667, 0.6667, 0.3104], ["H", 0.3333, 0.0, 0.3104], ["H", 0.1667, 0.1667, 0.3104], ["H", 0.3333, 0.5, 0.3104], ["H", 0.5, 0.8333, 0.3104], ["H", 0.5, 0.3333, 0.3104], ["H", 0.6667, 0.6667, 0.3104], ["H", 0.8333, 0.0, 0.3104], ["H", 0.6667, 0.1667, 0.3104], ["H", 0.8333, 0.5, 0.3104], ["H", 0.0, 0.8333, 0.3104], ["H", 0.0, 0.3333, 0.3104], ["Si", 0.0037, 0.4988, 0.9998], ["Si", 0.1661, 0.835, 0.9999], ["Si", 0.9946, 0.9991, 0.999], ["Si", 0.1681, 0.3332, 0.0002], ["Si", 0.3333, 0.6643, 0.0004], ["Si", 0.3362, 0.168, 0.0028], ["Si", 0.4975, 0.4957, 0.9998], ["Si", 0.6654, 0.8327, 0.0004], ["Si", 0.4963, 0.0019, 0.9999], ["Si", 0.6677, 0.3344, 0.9999], ["Si", 0.8312, 0.663, 0.9995], ["Si", 0.8327, 0.1645, 0.9993], ["C", 0.1674, 0.6683, 0.0121], ["C", 0.3313, 0.9989, 0.0136], ["C", 0.165, 0.1649, 0.0121], ["C", 0.3339, 0.4987, 0.013], ["C", 0.4991, 0.8344, 0.0116], ["C", 0.5025, 0.3344, 0.0136], ["C", 0.6647, 0.6648, 0.0117], ["C", 0.8309, 0.999, 0.013], ["C", 0.6666, 0.1665, 0.0115], ["C", 0.8363, 0.4994, 0.0121], ["C", 0.9976, 0.8324, 0.0112], ["C", 0.9996, 0.3306, 0.0121], ["Si", 0.1666, 0.667, 0.0498], ["Si", 0.3329, 0.9993, 0.0505], ["Si", 0.1657, 0.1661, 0.0499], ["Si", 0.3335, 0.4996, 0.0501], ["Si", 0.4998, 0.8337, 0.0497], ["Si", 0.5008, 0.3339, 0.0504], ["Si", 0.666, 0.6662, 0.0496], ["Si", 0.8329, 0.9999, 0.05], ["Si", 0.6668, 0.1666, 0.0495], ["Si", 0.8341, 0.4999, 0.0497], ["Si", 0.9994, 0.8331, 0.0494], ["Si", 0.9997, 0.3325, 0.0497], ["C", 0.1667, 0.5, 0.0624], ["C", 0.3333, 0.8333, 0.0624], ["C", 0.1667, 1.0, 0.0624], ["C", 0.3333, 0.3333, 0.0624], ["C", 0.5, 0.6667, 0.0624], ["C", 0.5, 0.1667, 0.0624], ["C", 0.6667, 0.5, 0.0624], ["C", 0.8333, 0.8333, 0.0624], ["C", 0.6667, 1.0, 0.0624], ["C", 0.8333, 0.3333, 0.0624], ["C", 0.0, 0.6667, 0.0624], ["C", 0.0, 0.1667, 0.0624], ["Si", 0.1667, 0.5, 0.1], ["Si", 0.3333, 0.8333, 0.1], ["Si", 0.1667, 1.0, 0.1], ["Si", 0.3333, 0.3333, 0.1], ["Si", 0.5, 0.6667, 0.1], ["Si", 0.5, 0.1667, 0.1], ["Si", 0.6667, 0.5, 0.1], ["Si", 0.8333, 0.8333, 0.1], ["Si", 0.6667, 1.0, 0.1], ["Si", 0.8333, 0.3333, 0.1], ["Si", 0.0, 0.6667, 0.1], ["Si", 0.0, 0.1667, 0.1], ["C", 0.1667, 0.6667, 0.1125], ["C", 0.3333, 0.0, 0.1125], ["C", 0.1667, 0.1667, 0.1125], ["C", 0.3333, 0.5, 0.1125], ["C", 0.5, 0.8333, 0.1125], ["C", 0.5, 0.3333, 0.1125], ["C", 0.6667, 0.6667, 0.1125], ["C", 0.8333, 0.0, 0.1125], ["C", 0.6667, 0.1667, 0.1125], ["C", 0.8333, 0.5, 0.1125], ["C", 0.0, 0.8333, 0.1125], ["C", 0.0, 0.3333, 0.1125], ["Si", 0.1667, 0.6667, 0.15], ["Si", 0.3333, 0.0, 0.15], ["Si", 0.1667, 0.1667, 0.15], ["Si", 0.3333, 0.5, 0.15], ["Si", 0.5, 0.8333, 0.15], ["Si", 0.5, 0.3333, 0.15], ["Si", 0.6667, 0.6667, 0.15], ["Si", 0.8333, 0.0, 0.15], ["Si", 0.6667, 0.1667, 0.15], ["Si", 0.8333, 0.5, 0.15], ["Si", 0.0, 0.8333, 0.15], ["Si", 0.0, 0.3333, 0.15], ["C", 1.0, 0.5, 0.1624], ["C", 0.1667, 0.8333, 0.1624], ["C", 0.0, 0.0, 0.1624], ["C", 0.1667, 0.3333, 0.1624], ["C", 0.3333, 0.6667, 0.1624], ["C", 0.3333, 0.1667, 0.1624], ["C", 0.5, 0.5, 0.1624], ["C", 0.6667, 0.8333, 0.1624], ["C", 0.5, 1.0, 0.1624], ["C", 0.6667, 0.3333, 0.1624], ["C", 0.8333, 0.6667, 0.1624], ["C", 0.8333, 0.1667, 0.1624], ["Si", 1.0, 0.5, 0.2], ["Si", 0.1667, 0.8333, 0.2], ["Si", 0.0, 0.0, 0.2], ["Si", 0.1667, 0.3333, 0.2], ["Si", 0.3333, 0.6667, 0.2], ["Si", 0.3333, 0.1667, 0.2], ["Si", 0.5, 0.5, 0.2], ["Si", 0.6667, 0.8333, 0.2], ["Si", 0.5, 1.0, 0.2], ["Si", 0.6667, 0.3333, 0.2], ["Si", 0.8333, 0.6667, 0.2], ["Si", 0.8333, 0.1667, 0.2], ["C", 0.1667, 0.6667, 0.2125], ["C", 0.3333, 0.0, 0.2125], ["C", 0.1667, 0.1667, 0.2125], ["C", 0.3333, 0.5, 0.2125], ["C", 0.5, 0.8333, 0.2125], ["C", 0.5, 0.3333, 0.2125], ["C", 0.6667, 0.6667, 0.2125], ["C", 0.8333, 0.0, 0.2125], ["C", 0.6667, 0.1667, 0.2125], ["C", 0.8333, 0.5, 0.2125], ["C", 0.0, 0.8333, 0.2125], ["C", 0.0, 0.3333, 0.2125], ["H", 0.1667, 0.6667, 0.2337], ["H", 0.3333, 0.0, 0.2337], ["H", 0.1667, 0.1667, 0.2337], ["H", 0.3333, 0.5, 0.2337], ["H", 0.5, 0.8333, 0.2337], ["H", 0.5, 0.3333, 0.2337], ["H", 0.6667, 0.6667, 0.2337], ["H", 0.8333, 0.0, 0.2337], ["H", 0.6667, 0.1667, 0.2337], ["H", 0.8333, 0.5, 0.2337], ["H", 0.0, 0.8333, 0.2337], ["H", 0.0, 0.3333, 0.2337], ["O", 0.3283, 0.6484, 0.9684], ["O", 0.5394, 0.7366, 0.7705], ["Nb", 0.8019, 0.4417, 0.8767], ["Ge", 0.1802, 0.5569, 0.6296], ["O", 0.028, 0.6772, 0.6764], ["O", 0.7021, 0.1947, 0.6208], ["Nb", 0.0327, 0.4835, 0.6906], ["O", 0.9851, 0.0806, 0.7021], ["Nb", 0.3223, 0.0085, 0.9461], ["Nb", 0.8089, 0.8371, 0.6004], ["Nb", 0.7325, 0.5639, 0.8254], ["O", 0.7821, 0.4706, 0.9148], ["Nb", 0.5833, 0.056, 0.8919], ["O", 0.6538, 0.3271, 0.5777], ["O", 0.2435, 0.8895, 0.8247], ["O", 0.832, 0.1514, 0.9664], ["O", 0.815, 0.6435, 0.9673], ["O", 0.0054, 0.7469, 0.901], ["O", 0.2666, 0.944, 0.6524], ["O", 0.7381, 0.6747, 0.7456], ["O", 0.8483, 0.8865, 0.8557], ["Nb", 0.1791, 0.5217, 0.9434], ["O", 0.0678, 0.5798, 0.7234], ["O", 0.8269, 0.9969, 0.6187], ["Ge", 0.3792, 0.1327, 0.6569], ["Ge", 0.0552, 0.4981, 0.7547], ["Nb", 0.8784, 0.1984, 0.6158], ["O", 0.7294, 0.2434, 0.888], ["O", 0.3384, 0.8484, 0.7734], ["O", 0.7413, 0.1503, 0.7151], ["O", 0.6261, 0.4583, 0.6879], ["O", 0.3375, 0.1674, 0.5759], ["O", 0.3496, 0.1734, 0.9702], ["Nb", 0.8963, 0.1598, 0.7285], ["Nb", 0.7814, 0.7675, 0.8924], ["Nb", 0.0706, 0.8016, 0.6503], ["O", 0.1533, 0.8279, 0.5764], ["O", 0.3554, 0.6506, 0.5765], ["O", 0.6139, 0.7489, 0.8802], ["Nb", 0.8064, 0.9875, 0.9453], ["O", 0.4416, 0.1954, 0.6231], ["Ge", 0.4503, 0.6005, 0.6014], ["O", 0.1334, 0.1363, 0.6241], ["O", 0.4885, 0.4941, 0.5763], ["O", 0.9535, 0.3081, 0.7549], ["O", 0.5107, 0.1627, 0.68], ["O", 0.7496, 0.9057, 0.8064], ["O", 0.8396, 0.6719, 0.5754], ["O", 0.2728, 0.4321, 0.9229], ["O", 0.6711, 0.8405, 0.9672], ["O", 0.9873, 0.9157, 0.6611], ["O", 0.6789, 0.8356, 0.5741], ["Nb", 0.327, 0.3124, 0.9409], ["O", 0.0454, 0.3889, 0.6166], ["O", 0.6071, 0.6366, 0.8313], ["O", 0.1812, 0.3421, 0.9675], ["O", 0.9701, 0.9704, 0.5759], ["O", 0.4682, 0.8065, 0.8212], ["O", 0.4985, 0.3568, 0.9244], ["O", 0.6157, 0.9703, 0.8596], ["Nb", 0.7377, 0.8186, 0.7721], ["O", 0.6697, 0.3484, 0.9675], ["O", 0.4161, 0.006, 0.9153], ["O", 0.1727, 0.3112, 0.5761], ["O", 0.3634, 0.6639, 0.6251], ["O", 0.4738, 0.0108, 0.9676], ["Nb", 0.2695, 0.2578, 0.6015], ["O", 0.9704, 0.9997, 0.9669], ["O", 0.8516, 0.1772, 0.578], ["O", 0.2385, 0.119, 0.9283], ["O", 0.0448, 0.4813, 0.9146], ["Nb", 0.1281, 0.6989, 0.8355], ["O", 0.8803, 0.9421, 0.9146], ["O", 0.5537, 0.1098, 0.8106], ["O", 0.6922, 0.3875, 0.7369], ["O", 0.2505, 0.7178, 0.9272], ["O", 0.7029, 0.388, 0.8439], ["Nb", 0.4532, 0.9822, 0.8337], ["O", 0.9481, 0.561, 0.7703], ["O", 0.6307, 0.6933, 0.6149], ["O", 0.7677, 0.6051, 0.8694], ["O", 0.6514, 0.4383, 0.7943], ["O", 0.8382, 0.3855, 0.6805], ["O", 0.0437, 0.3345, 0.7062], ["O", 0.9433, 0.7669, 0.6177], ["O", 0.4922, 0.475, 0.9671], ["Nb", 0.6729, 0.8395, 0.8415], ["O", 0.5041, 0.0217, 0.579], ["O", 0.9939, 0.5272, 0.866], ["O", 0.95, 0.1909, 0.653], ["O", 0.2444, 0.7494, 0.8679], ["O", 0.1854, 0.606, 0.8131], ["Ge", 0.0038, 0.6823, 0.5921], ["O", 0.8381, 0.9893, 0.7514], ["O", 0.6741, 0.0081, 0.9199], ["Nb", 0.6827, 0.4952, 0.9428], ["Nb", 0.7609, 0.5337, 0.7637], ["O", 0.9381, 0.6586, 0.8274], ["O", 0.9903, 0.5247, 0.577], ["Nb", 0.1218, 0.6719, 0.8987], ["O", 0.1767, 0.8567, 0.9669], ["O", 0.4599, 0.0798, 0.8658], ["O", 0.0968, 0.6663, 0.6231], ["O", 0.8029, 0.7027, 0.7921], ["O", 0.3618, 0.4282, 0.6204], ["O", 0.1722, 0.5342, 0.6641], ["O", 0.0273, 0.4971, 0.9676], ["Ge", 0.5607, 0.1777, 0.5988], ["Nb", 0.0545, 0.1117, 0.668], ["O", 0.2279, 0.5485, 0.7651], ["Nb", 0.3613, 0.7154, 0.7868], ["Nb", 0.6609, 0.3288, 0.6993], ["O", 0.2632, 0.1897, 0.6702], ["O", 0.689, 0.6539, 0.922]]}, "definitions": "The barrier for holes is the channel's valence edge less the insulator's, and that for electrons is the insulator's conduction edge less the channel's. By our own rule, the glass's valence edge passes over one filled level for every 20 anions, which in oxides usually puts it 0.2 to 0.7 eV under the highest, and with nitrogen can put it further. Its conduction edge passes over up to as many empty levels that are spread over fewer than ten atoms.", "run_times": ["r²SCAN and HSE06 on the channel's crystal (8 atoms): 8 s on 16 vCPUs (Intel Xeon).", "melt, quench and vibrations of the glass with PET-MAD, 6 runs (102 atoms): 1,101 to 1,796 s each on 4 vCPUs (AMD EPYC, Intel Xeon).", "r²SCAN relaxation of the glass in the DFT code, 6 runs (102 atoms): 315 to 978 s each on 16 vCPUs (AMD EPYC, Intel Xeon).", "levels of the glass in the DFT code, once with HSE06 and twice with dielectric-dependent PBE0, 6 runs (102 atoms): 487 to 1,802 s each on 16 vCPUs (Intel Xeon).", "melt and quench of the insulator on the channel with PET-MAD, 10 runs (282 atoms): 559 to 1,626 s each on 16 vCPUs (AMD EPYC, Intel Xeon).", "r²SCAN relaxation of the stack in the DFT code, 10 runs (378 atoms): 325 to 1,506 s each on 16 vCPUs (Intel Xeon)."]}